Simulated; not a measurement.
{"formula": "BaCaGaF7", "space_group": "P2/c", "property": "lattice thermal conductivity", "of": {"temperature_K": 300}, "method": {"name": "the phonons' Boltzmann equation with three-phonon, four-phonon and isotope scattering, and wave-like tunnelling between branches, on forces from r²SCAN", "program": "The DFT code, phono3py 4.13 and FourPhonon 1.3, with our own scripts for the force constants", "known_error": "In our test of r²SCAN near 300 K on 7 crystals with such strongly damped phonons, it was typically a factor of 1.4 from the measured value, and mostly too low."}, "notes": ["The crystal is taken as perfectly ordered, and any mixing of its elements on one kind of site, as in a solid solution, would usually lower the conductivity, and greatly if their masses differ widely.", "The conductivity is a mean over directions, for the perfect lattice as it is at 0 K, whether or not that survives to this temperature.", "The force constants were fitted to the forces in 70 randomly displaced supercells, with Born charges found by perturbation theory with r²SCAN.", "The strongest bonds set the cubic forces' share, which says little of a loosely held atom.", "The carriers' medians are weighted by the heat that each mode carries, and that of the free path needn't be the product of the other two. These medians follow whichever modes still carry the heat, so more scattering can raise them.", "Branches are counted from the lowest at each wavevector.", "The phonons' mesh has 147 wavevectors, and a listed mode's share of the heat is that of all its equivalent wavevectors together. The modes nearest Γ also stand for the longer waves that the mesh misses, so their shares, and those of the lowest frequencies, depend on the mesh.", "Tunnelling between branches is in the conductivity, and is left out of the shares of the heat and of the medians.", "Wavevectors q are in the reciprocal axes of the conventional cell.", "The remaining notes are on the crystal's structure and ground state.", "The gap of a halide in r²SCAN is typically 25 to 35% too narrow, by our tests."], "caution": "Some of these results are doubtful; see the notes after them.", "values": {"conductivity_W_per_m_K": 1.2, "conductivity_by_axis_W_per_m_K": {"a": 1.4, "b": 1.3, "c": 1.1}, "isotopically_pure_conductivity_W_per_m_K": 1.3, "conductivity_in_100_nm_grains_W_per_m_K": 1.1, "conductivity_by_axis_within_one_100_nm_grain_W_per_m_K": {"a": 1.2, "b": 1.1, "c": 1.0}, "frequency_below_which_heat_is_carried_in_100_nm_grains_cm-1": {"50%": 47, "90%": 201}, "percent_of_heat_by_the_lowest_three_branches_in_100_nm_grains": 47, "lattice_thermal_diffusivity_mm2_per_s": 0.49, "isochoric_heat_capacity_MJ_per_m3_K": 2.56, "heat_carriers": {"median_free_path_nm": 11, "median_speed_km_per_s": 2.1, "median_lifetime_ps": 4.6, "percent_of_heat_capacity_that_carries_half_the_heat": 0.58}, "frequency_below_which_heat_is_carried_cm-1": {"50%": 44, "90%": 170}, "percent_of_heat_by_frequency_cm-1": {"0 to 50": 59, "50 to 100": 26, "100 to 150": 4, "150 to 200": 2, "200 to 250": 2, "250 to 300": 1, "300 to 350": 2, "over 350": 4}, "percent_of_heat_by_branch": {"1": 21, "2": 17, "3": 12, "4": 6, "5": 13, "6": 4, "7 to 120": 27}, "modes_that_carry_the_most_heat": [{"branch": 5, "at": "q = (0, 0, 1/3)", "equivalent_wavevectors": 2, "frequency_cm-1": 32, "speed_km_per_s": 5.2, "lifetime_ps": 13, "percent_of_heat": 5.7}, {"branch": 3, "at": "q = (0, 1/7, 0)", "equivalent_wavevectors": 2, "frequency_cm-1": 39, "speed_km_per_s": 3.9, "lifetime_ps": 8.1, "percent_of_heat": 3.4}, {"branch": 1, "at": "q = (1/7, 0, 0)", "equivalent_wavevectors": 2, "frequency_cm-1": 21, "speed_km_per_s": 2.6, "lifetime_ps": 17, "percent_of_heat": 2.8}, {"branch": 2, "at": "q = (0, 1/7, 1/3)", "equivalent_wavevectors": 4, "frequency_cm-1": 29, "speed_km_per_s": 2.6, "lifetime_ps": 8.1, "percent_of_heat": 2.4}, {"branch": 5, "at": "q = (0, 1/7, 1/3)", "equivalent_wavevectors": 4, "frequency_cm-1": 46, "speed_km_per_s": 3.4, "lifetime_ps": 4.7, "percent_of_heat": 2.3}, {"branch": 5, "at": "q = (1/7, 0, −1/3)", "equivalent_wavevectors": 2, "frequency_cm-1": 44, "speed_km_per_s": 3.9, "lifetime_ps": 5.8, "percent_of_heat": 2.3}, {"branch": 1, "at": "q = (0, 1/7, 1/3)", "equivalent_wavevectors": 4, "frequency_cm-1": 27, "speed_km_per_s": 2.6, "lifetime_ps": 7.8, "percent_of_heat": 2.2}, {"branch": 1, "at": "q = (1/7, 0, −1/3)", "equivalent_wavevectors": 2, "frequency_cm-1": 24, "speed_km_per_s": 2.6, "lifetime_ps": 12, "percent_of_heat": 2.2}], "heat_capacity_weighted_anharmonic_linewidth_percent_of_frequency": 4.6, "cubic_forces_at_classical_thermal_displacements_percent_of_harmonic": 21, "four_phonon_percent_of_heat_carrying_phonons_scattering": 12, "tunnelling_percent_of_conductivity": 35}, "structure": {"cell": {"a": 5.4, "b": 5.417, "c": 19.563, "beta": 103.68}, "sites": [["Ba", "4g", 0.1806, 0.2389, 0.4318], ["Ca", "2e", 0, 0.676, 0.25], ["Ca", "2f", 0.5, 0.2061, 0.25], ["Ga", "4g", 0.3203, 0.2268, 0.6193], ["F", "4g", 0.004, 0.2834, 0.942], ["F", "4g", 0.1525, 0.0255, 0.6773], ["F", "4g", 0.2325, 0.3688, 0.309], ["F", "4g", 0.2537, 0.4936, 0.6751], ["F", "4g", 0.3405, 0.0562, 0.064], ["F", "4g", 0.3756, 0.1317, 0.8163], ["F", "4g", 0.4699, 0.4102, 0.5611]], "relaxed_in": "r²SCAN", "starting_structure": "a calculated one from the Materials Project"}, "ground_state": {"method": "r²SCAN", "program": "dft", "energy_above_hull_meV_per_atom": 0, "magnetic_order": "none"}, "notes_on_the_results": {"notes": ["The conductivity would be 10% higher without four-phonon scattering, and unchanged in the relaxation-time approximation.", "Our own correction for the longest sound waves, which phono3py's mesh samples poorly, gives 11% of the conductivity.", "The grains' walls are taken to scatter every phonon. The conductivity in grains includes 0.44 W/(m K) of tunnelling, which was calculated again with the walls' scattering added to the modes' widths. The values by axis within one grain include tunnelling.", "Tunnelling isn't calculated again for the mean values without four-phonon scattering and with one isotope of each element, but is held at 0.44 W/(m K).", "By the fitted force constants, the lowest optical mode at Γ is 36 cm⁻¹, moving the atoms mostly along b, with 46% of its kinetic energy on F, 22% on Ga, 17% on Ba and 15% on Ca; and the lowest mode of the waves that double the cell, at q = (0, 0, 1/2), is 17 cm⁻¹, with 39% of its kinetic energy on F, 29% on Ba, 20% on Ga and 12% on Ca. Under 40 cm⁻¹ the fit can be off by tens of cm⁻¹, and can hide a weak instability. A mode can be low because its atoms are heavy, so these shares needn't show which atom is held most loosely.", "At 300 K its phonons are strongly damped. Heat then also shifts their frequencies, which is left out, and can change the value by a third or more.", "A separate calculation of its harmonic spectrum, by frozen waves, found no imaginary mode at its own wavevectors."]}, "run_times": {"this_property": ["Drawing of randomly displaced supercells: 8 s on 4 vCPUs (AMD EPYC).", "r²SCAN single point, 74 runs: from 9 s (120 atoms, 2 k-points) to 43 s (200 atoms, 3 k-points) on 16 vCPUs (AMD EPYC), summing to 26 min.", "r²SCAN DFPT permittivity and Born charges with their ground state (40 atoms, 18 k-points, further k-points of its own for the field's response): 58 s on 16 vCPUs (AMD EPYC).", "phono3py and FourPhonon, phonon Boltzmann transport with three-phonon scattering and randomly sampled four-phonon processes, after a fit of force constants to given forces (40 atoms, 147 three-phonon q-points): 25 min on 16 vCPUs (AMD EPYC).", "Together these used 14 vCPU-hours."]}}